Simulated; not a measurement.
{"formula": "Rb2Mg(CO3)2", "space_group": "R-3m", "property": "band gap under pressure", "method": {"name": "r²SCAN, from cells of slightly less and more volume with the shape and atoms relaxed, at 0 K", "program": "dft", "known_error": "In our tests of r²SCAN on nine mostly stiff crystals without moments, the gap's dE/d ln V was on average 1.0 eV from the measured one and its dE/dP 7 meV per GPa, though a soft crystal's error per GPa can be many times that."}, "notes": ["The remaining notes are on the crystal's structure and ground state.", "The gap in r²SCAN is typically 20 to 30% too narrow, by our tests."], "caution": "Some of these results are doubtful; see the notes after them.", "values": {"gap_slope_with_pressure_meV_per_GPa": 11.7, "gap_slope_with_log_volume_eV": -0.54, "least_direct_gap_slope_with_log_volume_eV": -0.54, "hydrostatic_bulk_modulus_GPa": 45.9}, "structure": {"cell": {"a": 5.227, "c": 18.294}, "sites": [["Rb", "6c", 0, 0, 0.2095], ["Mg", "3a", 0, 0, 0], ["C", "6c", 0, 0, 0.3982], ["O", "18h", 0.1425, 0.8575, 0.6003]], "relaxed_in": "r²SCAN", "starting_structure": "a calculated one, made by putting other elements into a structure from the Materials Project or the Crystallography Open Database and relaxing it with the learned potential PET-OMat"}, "ground_state": {"method": "r²SCAN", "program": "dft", "energy_above_hull_meV_per_atom": 11, "band_gap_eV": 5.03, "magnetic_order": "none"}, "notes_on_the_results": {"notes": ["With 2% less and more volume (steps of 0.02 in ln V), and the shape and atoms relaxed, the pressure changes by +0.99 and −0.84 GPa, which is a bulk modulus of 45.9 GPa. Each 1% of volume changes a by 0.10% and c by 0.79%.", "The r²SCAN gap changes by +9 meV when squeezed and by −13 meV when stretched, so dE/d ln V is −0.54 eV and dE/dP is 11.7 meV per GPa.", "The gap stays direct, so the least direct gap has nearly the same slope.", "A slope of under 1 eV in the volume is within the method's error, so even its sign is unsure."]}, "run_times": {"this_property": ["r²SCAN relaxation in a fixed cell, 5 runs (11 atoms, 245 k-points): from 3 s (1 step) to 5 s (5 steps) on 16 vCPUs (AMD EPYC), summing to 21 s.", "r²SCAN single point with band energies, 3 runs (11 atoms, 108 k-points, bands at 39 k-points): 4 to 5 s each on 4 vCPUs (AMD EPYC), summing to 13 s.", "Together these used 6.5 vCPU-minutes."]}}